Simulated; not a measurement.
{"material": "VGe₂ on O-terminated diamond(111)", "family": "contacts to diamond", "design": {"semiconductor": "diamond", "face": "(111)", "contact": "VGe2", "termination": "O"}, "name": "VGe₂ on O-terminated diamond(111)", "semiconductor": "diamond", "semiconductor_face": "(111)", "contact": "VGe2", "contact_structure": "CrSi₂ type", "contact_space_group": "P6_222", "spin": "none, so any magnetic order is left out", "terminating_element": "O", "segregated_element": null, "method": "Periodic cells of alternating semiconductor and contact, each with two interfaces and its own orientation of the contact, which takes the strain. The learned potential PET-MAD chose each cell's endings and arrangement. Our DFT code then relaxed all but the semiconductor's middle in r²SCAN (PAW, 480 eV). A barrier joins r²SCAN's Fermi level to the bulk's HSE06 band edges through the electrostatic potential in that middle, with spin–orbit coupling in the valence edge. It and the interface energy are means of the cell's two interfaces. The interface energy is against the bulk semiconductor and the strained contact, whose strain energy is the learned potential's, at the chemical potentials given, which are in the middle of any range that is left free, and against the pure element for any added atoms. That with no reservoir has each cell at the potentials that favour it least, of those that the two crystals allow. A relaxation has settled once its forces are under 0.12 eV/Å and the next step promises under 0.03 eV, or once they are under 0.35 eV/Å and two steps have gained under 0.03 eV.", "check_against_measurements": {"summary": "This method failed its comparison with measurements on such contacts. Against published hole barriers of 38 contacts on bare or terminated diamond, it was 0.62 eV off (root mean square), and 0.31 eV too high on average. The difference between two contacts or terminations was 0.66 eV off, which ties with the 0.67 eV of predicting none. Compounds and interface energies are unchecked. That comparison came before terminated faces were made to keep their order, and a rerun of most of those cases was no better. The calculated gap is 5.30 eV, against a measured 5.47 (as quoted by Baumann and Nemanich, Journal of Applied Physics 83, 2072, 1998). So these values are this method's, and aren't known to be a real contact's.", "properties": {}}, "notes": ["with one cell, the barrier is that of the arrangement found, and another search could give a different one", "the interface energy includes the added atoms' binding, against their own gas or crystal, so it can be negative", "every interface is clean and at 0 K; the search lets the outer 3 to 4 Å of each crystal mix, which for a reactive metal can take up most or all of the contact, as that may be only 11 Å thick", "the search is short and can miss the lowest arrangement, and the barriers have no image lowering or band bending", "the k-mesh is shifted to leave out the zone's centre, so states at a band's very edge aren't sampled; a negative barrier means that the Fermi level lies in the band, and its size is rough", "VASP supplied the band edges' small steps from the k-mesh to the true extrema, and the spin–orbit shift", "each face has one terminating atom for each of its outer atoms, and the search favoured arrangements that keep that layer on it under the contact"], "electron_barrier_eV": 3.89, "hole_barrier_eV": 1.4, "hse06_band_gap_eV": 5.3, "interface_energy_J_per_m2": -2.45, "interface_energy_with_no_reservoir_J_per_m2": -2.38, "values_are": "means over the cells", "cells_without_a_result": 0, "barrier_standard_error_eV": 0.52, "barrier_standard_error_is": "from the 0.52 eV by which such a contact's cells usually scatter", "chemical_potentials_against_the_elements_eV": {"C": 0.0, "V": -0.19, "Ge": -0.1}, "cells": [{"contact_face": "(0001)", "contact_strains_percent": [5.4, 5.4], "area_angstrom2": 22.0, "formula": "C72Ge16O8V9", "electron_barrier_eV": 3.89, "hole_barrier_eV": 1.4, "interface_energy_J_per_m2": -2.45, "k_mesh": [6, 6, 1], "largest_force_eV_per_angstrom": 0.265, "relaxation_settled": true, "thickest_mixed_layer_angstrom": 0.0, "contact_atoms": 25, "contact_atoms_over_3.6_angstrom_from_the_semiconductors": 21, "structure_from_the_learned_potential": {"lattice_angstrom": [[5.035, 0.0, 0.0], [-2.518, 4.361, 0.0], [1.356, -0.544, 39.626]], "species": ["V", "Ge", "Ge", "V", "Ge", "O", "O", "O", "O", "C", "C", "C", "C", "C", "C", "C", "C", "C", "C", "C", "C", "C", "C", "C", "C", "C", "C", "C", "C", "C", "C", "C", "C", "C", "C", "C", "C", "C", "C", "C", "C", "C", "C", "C", "C", "C", "C", "C", "C", "C", "C", "C", "C", "C", "C", "C", "C", "C", "C", "C", "C", "C", "C", "C", "C", "C", "C", "C", "C", "C", "C", "C", "C", "C", "C", "C", "C", "C", "C", "C", "C", "O", "O", "O", "O", "Ge", "V", "Ge", "Ge", "V", "Ge", "Ge", "V", "Ge", "Ge", "V", "Ge", "V", "Ge", "Ge", "Ge", "V", "Ge", "Ge", "V"], "cartesian_positions_angstrom": [[1.25, 2.049, -12.484], [3.963, 0.63, -12.377], [-1.412, 3.433, -12.389], [0.011, 4.185, -10.494], [1.192, 1.99, -10.063], [2.759, 1.373, -9.248], [-1.081, 3.508, -9.214], [1.406, 3.588, -9.06], [0.324, 1.184, -8.746], [3.151, 1.097, -7.921], [-0.63, 3.272, -7.921], [0.767, 3.921, -7.873], [-0.479, 1.734, -7.826], [2.555, 1.431, -6.446], [-1.214, 3.615, -6.443], [1.243, 3.646, -6.446], [-0.044, 1.478, -6.405], [-2.512, 4.359, -5.992], [1.258, 2.178, -5.993], [2.519, 0.004, -5.854], [3.766, 2.189, -5.839], [1.26, 2.177, -4.395], [-2.514, 4.356, -4.392], [2.515, -0.003, -4.348], [3.768, 2.18, -4.343], [1.256, 0.728, -3.861], [0.0, 2.903, -3.847], [3.778, 0.722, -3.847], [2.511, 2.906, -3.856], [1.259, 0.727, -2.313], [0.0, 2.907, -2.313], [3.777, 0.727, -2.313], [2.518, 2.907, -2.313], [2.518, 1.454, -1.799], [1.259, 3.634, -1.799], [0.0, 1.454, -1.799], [-1.259, 3.634, -1.799], [2.518, 1.454, -0.257], [1.259, 3.634, -0.257], [0.0, 1.454, -0.257], [-1.259, 3.634, -0.257], [-1.259, 2.18, 0.257], [-2.518, 4.361, 0.257], [1.259, 2.18, 0.257], [0.0, 4.361, 0.257], [-1.259, 2.18, 1.799], [-2.518, 4.361, 1.799], [1.259, 2.18, 1.799], [0.0, 4.361, 1.799], [0.0, 2.907, 2.313], [1.259, 0.727, 2.313], [2.518, 2.907, 2.313], [3.777, 0.727, 2.313], [-0.001, 2.907, 3.846], [1.256, 0.735, 3.858], [2.514, 2.909, 3.845], [3.774, 0.733, 3.857], [-1.261, 3.63, 4.353], [1.257, 3.632, 4.358], [-0.004, 1.462, 4.375], [2.516, 1.464, 4.372], [-1.261, 3.635, 5.884], [1.256, 3.632, 5.894], [-0.008, 1.47, 5.927], [2.508, 1.468, 5.924], [-2.515, 4.36, 6.383], [2.51, -0.0, 6.385], [1.251, 2.193, 6.459], [-1.268, 2.196, 6.453], [0.001, 0.008, 7.875], [2.511, 0.004, 7.875], [1.259, 2.208, 8.072], [3.774, 2.183, 8.067], [3.773, 0.676, 8.423], [1.256, 0.715, 8.456], [-0.008, 2.948, 8.54], [2.524, 2.951, 8.537], [3.772, 0.174, 9.862], [1.258, 0.158, 9.908], [2.509, 3.641, 9.977], [-0.002, 3.636, 9.98], [3.839, 1.152, 10.783], [1.232, 0.874, 11.11], [0.016, 3.127, 11.271], [2.472, 3.166, 11.298], [2.716, 1.498, 12.106], [-1.106, 3.753, 12.548], [4.977, 0.109, 14.447], [0.271, 2.911, 14.44], [2.626, 1.491, 14.531], [1.374, 0.711, 16.58], [-1.168, 2.294, 16.573], [1.36, 3.686, 16.648], [1.393, 2.228, 18.717], [3.848, 0.78, 18.717], [-1.152, 3.683, 18.731], [-2.414, 4.363, 20.84], [2.619, 1.503, 20.841], [0.103, 2.995, 20.846], [1.398, 0.77, 22.96], [-1.191, 2.221, 22.969], [1.364, 3.682, 22.955], [1.37, 2.288, 25.1], [3.875, 0.706, 25.111], [-1.153, 3.684, 25.038]]}, "structure_relaxed_in_r2scan": {"lattice_angstrom": [[5.035, 0.0, 0.0], [-2.518, 4.361, 0.0], [1.329, -0.485, 39.698]], "species": ["V", "Ge", "Ge", "V", "Ge", "O", "O", "O", "O", "C", "C", "C", "C", "C", "C", "C", "C", "C", "C", "C", "C", "C", "C", "C", "C", "C", "C", "C", "C", "C", "C", "C", "C", "C", "C", "C", "C", "C", "C", "C", "C", "C", "C", "C", "C", "C", "C", "C", "C", "C", "C", "C", "C", "C", "C", "C", "C", "C", "C", "C", "C", "C", "C", "C", "C", "C", "C", "C", "C", "C", "C", "C", "C", "C", "C", "C", "C", "C", "C", "C", "C", "O", "O", "O", "O", "Ge", "V", "Ge", "Ge", "V", "Ge", "Ge", "V", "Ge", "Ge", "V", "Ge", "V", "Ge", "Ge", "Ge", "V", "Ge", "Ge", "V"], "cartesian_positions_angstrom": [[1.287, 2.003, -12.504], [3.982, 0.553, -12.372], [-1.383, 3.393, -12.36], [-0.004, 4.194, -10.464], [1.199, 2.004, -10.06], [2.756, 1.383, -9.238], [-1.087, 3.526, -9.193], [1.406, 3.595, -9.072], [0.319, 1.204, -8.75], [3.151, 1.101, -7.915], [-0.634, 3.268, -7.918], [0.769, 3.928, -7.883], [-0.479, 1.732, -7.818], [2.552, 1.441, -6.445], [-1.22, 3.618, -6.443], [1.25, 3.654, -6.453], [-0.037, 1.484, -6.397], [-2.511, 4.367, -5.989], [1.262, 2.191, -5.994], [2.519, 0.008, -5.862], [3.766, 2.194, -5.83], [1.265, 2.181, -4.395], [-2.511, 4.358, -4.391], [2.517, 0.005, -4.355], [3.768, 2.188, -4.335], [1.26, 0.73, -3.86], [0.003, 2.911, -3.853], [3.779, 0.727, -3.851], [2.512, 2.911, -3.853], [1.259, 0.727, -2.313], [0.0, 2.907, -2.313], [3.777, 0.727, -2.313], [2.518, 2.907, -2.313], [2.518, 1.454, -1.799], [1.259, 3.634, -1.799], [0.0, 1.454, -1.799], [-1.259, 3.634, -1.799], [2.518, 1.454, -0.257], [1.259, 3.634, -0.257], [0.0, 1.454, -0.257], [-1.259, 3.634, -0.257], [-1.259, 2.18, 0.257], [-2.518, 4.361, 0.257], [1.259, 2.18, 0.257], [0.0, 4.361, 0.257], [-1.259, 2.18, 1.799], [-2.518, 4.361, 1.799], [1.259, 2.18, 1.799], [0.0, 4.361, 1.799], [0.0, 2.907, 2.313], [1.259, 0.727, 2.313], [2.518, 2.907, 2.313], [3.777, 0.727, 2.313], [0.001, 2.905, 3.849], [1.257, 0.727, 3.86], [2.517, 2.905, 3.849], [3.776, 0.729, 3.858], [-1.259, 3.626, 4.356], [1.259, 3.628, 4.364], [-0.001, 1.459, 4.374], [2.517, 1.459, 4.37], [-1.26, 3.628, 5.889], [1.257, 3.631, 5.902], [-0.001, 1.462, 5.927], [2.513, 1.461, 5.922], [-2.513, 4.357, 6.39], [2.51, -0.003, 6.391], [1.258, 2.187, 6.46], [-1.263, 2.187, 6.453], [0.004, 0.002, 7.881], [2.512, -0.002, 7.882], [1.258, 2.195, 8.075], [3.776, 2.183, 8.065], [3.774, 0.677, 8.422], [1.258, 0.705, 8.463], [-0.005, 2.942, 8.543], [2.524, 2.944, 8.543], [3.782, 0.159, 9.864], [1.259, 0.142, 9.917], [2.519, 3.628, 9.975], [0.004, 3.619, 9.981], [3.844, 1.147, 10.767], [1.239, 0.866, 11.111], [0.021, 3.107, 11.259], [2.458, 3.152, 11.29], [2.736, 1.5, 12.1], [-1.105, 3.75, 12.51], [4.985, 0.064, 14.432], [0.273, 2.899, 14.392], [2.645, 1.524, 14.54], [1.366, 0.729, 16.564], [-1.126, 2.299, 16.557], [1.369, 3.69, 16.632], [1.39, 2.222, 18.718], [3.874, 0.803, 18.715], [-1.145, 3.69, 18.739], [-2.408, 4.4, 20.868], [2.628, 1.506, 20.868], [0.113, 2.978, 20.87], [1.386, 0.796, 23.017], [-1.168, 2.22, 23.02], [1.368, 3.688, 23.001], [1.356, 2.292, 25.173], [3.898, 0.722, 25.172], [-1.148, 3.693, 25.109]]}}], "notes_on_the_results": {"notes": ["the search could add or remove atoms at the chemical potentials given, as if from a reservoir, and the interface energy includes what that gained; had the two crystals been their only source, with pure elements left over, the same cells would give −2.38 J/m², or less if those elements reacted in turn"]}, "run_times": ["structure search with the learned potential PET-MAD (105 atoms): 1,138 s on 16 vCPUs (AMD EPYC).", "r²SCAN relaxation in our DFT code (105 atoms): 152 s on 16 vCPUs (AMD EPYC).", "r²SCAN single point in our DFT code (105 atoms): 433 s on 16 vCPUs (AMD EPYC)."]}